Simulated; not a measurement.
{"formula": "Y2Ga2Sn", "space_group": "Cmmm", "property": "Mössbauer parameters", "of": {"nucleus": "119Sn"}, "method": {"name": "r²SCAN", "program": "dft", "known_error": "In our tests its isomer shifts missed 27 measured ones by 0.12 mm/s on average, and its splittings were typically a quarter off, and too large for tin(II)."}, "notes": ["The parameters are for atoms at rest. Velocities are for the γ ray of 23.87 keV. The splitting has the sign of eQVzz, for the excited level's tabulated quadrupole moment Q of −132 mb (Stone, IAEA, INDC(NDS)-0833, 2021).", "The isomer shift is against CaSnO₃ or SnO₂, from the density at the nucleus by a straight line that is fitted to the measured shifts of 27 sites. How well it ranks similar crystals hasn't been tested.", "Spin–orbit coupling is left out, which can move the gradients at and beside Sn. In our tests it moved some heavy elements' by next to nothing, and Bi's in Bi₂Se₃ by over half."], "caution": "The crystal's structure or ground state is in some doubt; see the notes after the results.", "structure": {"cell": {"a": 4.064, "b": 13.696, "c": 4.174}, "sites": [["Y", "4i", 0, 0.1306, 0], ["Ga", "4j", 0, 0.2992, 0.5], ["Sn", "2c", 0.5, 0, 0.5]], "relaxed_in": "r²SCAN", "starting_structure": "a calculated one from the Alexandria database"}, "values": {"sites": {"Sn": {"isomer_shift_mm_per_s": 1.85, "quadrupole_splitting_mm_per_s": -0.9, "Vzz_1e21_V_per_m2": 10.2, "asymmetry": 0.63, "Vzz_axis": "along b (towards a neighbouring Ga)"}}}, "ground_state": {"method": "r²SCAN", "program": "dft", "energy_above_hull_meV_per_atom": 79, "magnetic_order": "none"}, "notes_on_the_results": {"notes": ["By Löwdin's projections, Sn's valence shell holds 1.31 s and 2.93 p electrons, of which the p orbital along the axis of Vzz holds 0.81 electrons, and the two across it 1.06 each on average. These counts move charge from anions to cations, so they compare only between sites with like neighbours, and to about 0.03 electron. In our tests such counts followed large changes of a gradient, but not always those of about 10%. In a few test crystals an s electron was worth about +3.6 mm/s of shift, and a p electron −0.4.", "The remaining notes are on the crystal's structure and ground state.", "Another structure of this formula, one from OQMD in space group P4/mbm, lies 29 meV per atom below the crystal."]}, "run_times": {"this_property": ["r²SCAN single point with electric field gradients (5 atoms, 3,528 k-points): 17 s on 16 vCPUs (Intel Xeon).", "r²SCAN single point with electric field gradients (5 atoms, 1,728 k-points): 45 s on 4 vCPUs (Intel Xeon).", "r²SCAN single point (5 atoms, 768 k-points): 17 s on 4 vCPUs (Intel Xeon).", "Together these used 8.7 vCPU-minutes."]}}